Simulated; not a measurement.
{"step": "AlCl* → Al* + Cl*", "face": "Mo(111)", "about": "Part of a network of reactions for the thermal atomic layer deposition of Mo on itself. The slab was cut from the crystal at rev-vdW-DF2's lattice (a = 3.149 Å), and is 9.7 Å thick, with its lowest 50% of atoms held. In rev-vdW-DF2 its surface energy is 8% above that of the lowest face that was tried, (110). In rev-vdW-DF2's tests of this slab with Cl, CO and an adatom, a finer k-mesh than the energies' moved an energy of adsorption by up to 0.03 eV (1.5%), a wider cell (where the site was the same) by 0.010 eV (0.6%), and more held layers by 0.06 eV (3.7%), where the percentages are of those energies' mean size.", "method": "Plane-wave PAW DFT in our DFT code. rev-vdW-DF2 made the structures and vibrations, from starts that learned potentials proposed, and r²SCAN+rVV10, optB88-vdW and RPBE are single points on those structures. optB88-vdW is close kin to rev-vdW-DF2, so their agreement shows little, and RPBE has no dispersion, so it binds large fragments too weakly. A star marks what is adsorbed. Each fragment is alone in its cell on a clean face, where a film that grows is crowded and rough. Energies are electronic, with no zero-point energy unless they say so. The slab is Mo84, with its lowest 42 atoms held, in a cell of 1.20 nm² by 25 Å, with a dipole correction. Its k-mesh is 2×2 shifted for structures and 3×3 shifted for energies, which are extrapolated from a Gaussian smearing of 0.2 eV. Each energy had a search for lower electronic states. rev-vdW-DF2's also tested for a magnet, and the other methods have spin only where it found one. Wavenumbers are with the slab held still, so by the reduced mass the stretch of a bond to one of its atoms is too low, by up to about half where that atom is much the lighter. Reactants and products are each at their lowest found, and apart, from runs that aren't among those timed here. Free molecules and solids were relaxed in rev-vdW-DF2 too, in cells and meshes of their own, and each method has one cutoff for them and the slab. Atoms count as bonded within 1.22 times the sum of their covalent radii plus 0.1 Å, and hollows of different stacking aren't told apart.", "search": "The learned potential PET-MAD began 18 scans and 40 guesses with the bonds half made, and refined the lowest, which it also tried at 24 other places. Another learned potential climbed from 32 copies of the lowest tops. DFT tried 3 of the lowest paths, and a lower one may exist. Moves between sites and conformers are taken to be faster than the step. One calculator jumped between all these structures, which is the likely cause of any warning on its trajectory's energy.", "known_errors": ["Against 15 barriers of small molecules on Ru, Rh, Ir and NiAl, derived from measurements (three are those of functionals that match molecular beams, one of them RPBE), the mean absolute error was 0.41 eV (46% of the mean size) in rev-vdW-DF2, 0.50 (55%) in r²SCAN+rVV10, 0.35 (39%) in optB88-vdW and 0.16 (18%) in RPBE. On average rev-vdW-DF2 put the 7 from the gas 0.56 eV (77%) too low, the 5 splittings on the surface 0.29 eV (31%) too low and the 3 recombinations 0.28 eV (22%) too high. In rev-vdW-DF2, 29 differences between them of over 0.2 eV (0.87 on average) were 58% off, and 86% had the right sign. So rev-vdW-DF2 missed our pass mark (0.2 eV and 25%, with differences under 50% off and 85% right in sign). RPBE met it. Trends between faces are barely tested. No measured case had a halogen, a precursor or a large ligand, or was on Mo or a silicide.", "In all 26 whole reactions that were checked against tabulated enthalpies (of metal halides, carbonyls and RuO₄), all four methods put the way from the gaseous precursor to the film too far uphill, by a mean 1.6 to 1.9 eV a molecule (47% to 57% of the mean size). Their spread doesn't show this error, and how it's shared among the steps is unknown.", "A random 162 steps were searched again on PET-MAD alone, about three times as hard and from another seed. In rev-vdW-DF2 its top was over 0.1 eV lower (about 14% of a typical barrier) in 24, and that much higher in 11. Only 10 of the lower ones were converged saddles that lead to the products, and those were at most 0.5 eV lower.", "As a test of the program alone, VASP made r²SCAN+rVV10 single points on the same structures for 1099 steps of smaller fragments without spin. Its barriers differed from our DFT code's by a mean 0.004 eV (0.6% of their mean size), and by at most 0.03."], "outcome": "The top is a saddle that was converged on DFT's forces, with a negative curvature along its mode. DFT relaxations from its two sides gave the structures before and after it. Those could stop at 0.05 eV/Å, so either may be a shelf and no true minimum.", "top_above_the_reactants_eV": {"rev-vdW-DF2": 0.11, "r²SCAN+rVV10": 0.15, "optB88-vdW": 0.09, "RPBE": 0.07, "range": "0.08 eV, 76% of their mean size (0.06 eV without RPBE)"}, "top_above_the_free_molecule_eV": {"rev-vdW-DF2": -3.42, "r²SCAN+rVV10": -3.99, "optB88-vdW": -3.31, "RPBE": -2.98, "range": "1.01 eV, 29% of their mean size (0.68 eV without RPBE)", "signs": "agree"}, "reaction_energy_eV": {"rev-vdW-DF2": -0.36, "r²SCAN+rVV10": -0.46, "optB88-vdW": -0.36, "RPBE": -0.25, "range": "0.21 eV, 59% of their mean size (0.10 eV without RPBE)", "signs": "agree"}, "rates": {"about": "By transition-state theory, at kT/h over the highest in free energy of the top and the two sides, with no tunnelling, diffusion or count of equivalent paths. Where two fragments meet, a constant is per site, and is to be multiplied by both coverages. The adsorbate's atoms vibrate harmonically on a rigid slab, with imaginary modes and those under 50 cm⁻¹ raised to that, which understates the entropy of what is loosely bound.", "°C": [200, 300, 400], "forward": {"rev-vdW-DF2_zero_point_change_to_the_top_eV": -0.01, "rev-vdW-DF2_prefactor_over_the_top_at_300_°C_per_s": "2.7e+12", "log10_rate_constant_per_s": {"rev-vdW-DF2": [11.3, 11.5, 11.7], "r²SCAN+rVV10": [10.9, 11.2, 11.4], "optB88-vdW": [11.5, 11.7, 11.8], "RPBE": [11.7, 11.8, 11.9], "range": [0.8, 0.6, 0.5], "range_without_RPBE": [0.6, 0.5, 0.4]}}, "backward": {"rev-vdW-DF2_zero_point_change_to_the_top_eV": 0.0, "rev-vdW-DF2_prefactor_over_the_top_at_300_°C_per_s": "2.1e+12", "log10_rate_constant_per_s": {"rev-vdW-DF2": [7.3, 8.2, 8.8], "r²SCAN+rVV10": [5.8, 6.9, 7.7], "optB88-vdW": [7.6, 8.4, 9.0], "RPBE": [8.9, 9.5, 9.9], "range": [3.1, 2.6, 2.2], "range_without_RPBE": [1.8, 1.5, 1.3]}}, "from_the_gas": {"about": "Of an ideal gas that is trapped at every collision, and then either leaves or takes this step, on 15 sites a nm².", "collisions_per_site_and_s_at_10_Pa": [10000.0, 9300.0, 8600.0], "log10_chance_per_collision": {"rev-vdW-DF2": [0.0, 0.0, 0.0], "r²SCAN+rVV10": [0.0, 0.0, 0.0], "optB88-vdW": [0.0, 0.0, 0.0], "RPBE": [0.0, 0.0, 0.0], "range": [0.0, 0.0, 0.0], "range_without_RPBE": [0.0, 0.0, 0.0]}}}, "in_rev-vdW-DF2": {"apart": {"AlCl*": "Al to 7 Mo; Cl to 1 Mo", "Al*": "Al to 7 Mo", "Cl*": "Cl to 3 Mo"}, "along_the_path": {"before": {"eV_against_the_top_on_the_structures_mesh": -0.11, "parting_Al1–Cl2_Å": 2.36, "bonded": "Al to 7 Mo; Cl to 1 Mo"}, "top": {"eV_against_the_top_on_the_structures_mesh": 0.0, "parting_Al1–Cl2_Å": 3.05, "bonded": "Al to 7 Mo; Cl to 1 Mo"}, "after": {"eV_against_the_top_on_the_structures_mesh": -0.53, "parting_Al1–Cl2_Å": 4.69, "bonded": "Al to 7 Mo; Cl to 3 Mo"}}, "at_the_top": {"bonds_to_the_slab_Å": {"Al1–Mo(s)": [2.62, 2.75, 2.75, 2.8, 3.01, 3.04, 3.04], "Cl2–Mo(s)": [2.34]}, "bader_charge_e": -0.07, "bader_charges_e": {"Al1": 0.53, "Cl2": -0.6}, "work_function_eV": {"clean": 4.27, "with_it": 4.62}, "d_band_centre_of_the_bonded_atoms_when_clean_eV": -0.17, "largest_move_of_a_slab_atom_Å": 0.21, "wavenumbers_cm-1": "44i 52 188 193 258 289", "structure_Å": "Al1 0.00 0.00 0.99; Cl2 2.59 -0.50 2.53; Mo(s) 0.09 -0.02 -1.63; Mo(s) 1.72 1.88 -0.67; Mo(s) -2.46 0.48 -0.68; Mo(s) 0.89 -2.38 -0.67; Mo(s) -1.65 -1.98 0.03; Mo(s) -0.80 2.44 0.02; Mo(s) 2.64 -0.51 0.19"}}, "notes": ["No barrier was sought between the gas and its adsorbed state."], "run_times": ["a search for a fragment's poses with the learned potential PET-MAD (86 atoms): 121 s on 16 vCPUs (AMD EPYC).", "a search for a step's saddles with the learned potential PET-MAD (86 atoms): 614 s on 16 vCPUs (AMD EPYC).", "rev-vdW-DF2 search for a saddle and its ends in our DFT code, with the learned potential PET-MAD choosing the steps, 2 runs (86 atoms): 488 to 1,314 s each on 16 vCPUs (AMD EPYC).", "rev-vdW-DF2 relaxation of a slab in our DFT code (84 atoms): 71 s on 16 vCPUs (Intel Xeon).", "rev-vdW-DF2 single point on a slab in our DFT code, with a search for lower electronic states, 3 runs (84 to 86 atoms): 55 to 929 s each on 16 vCPUs (AMD EPYC, Intel Xeon).", "r²SCAN+rVV10 single point on a slab in our DFT code, with a search for lower electronic states, 2 runs (84 to 86 atoms): 183 to 515 s each on 16 vCPUs (AMD EPYC, Intel Xeon).", "optB88-vdW single point on a slab in our DFT code, with a search for lower electronic states, 2 runs (84 to 86 atoms): 81 to 145 s each on 16 vCPUs (Intel Xeon).", "RPBE single point on a slab in our DFT code, with a search for lower electronic states, 2 runs (84 to 86 atoms): 168 to 251 s each on 16 vCPUs (Intel Xeon).", "searches for saddles and their ends with a learned potential, and not DFT (86 atoms): 14 s on one shared H100.", "rev-vdW-DF2 force constants of an adsorbate by finite differences in our DFT code (86 atoms): 258 s on 16 vCPUs (AMD EPYC)."]}